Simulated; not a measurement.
{"formula": "SrAgGa2Sn", "space_group": "Imm2", "property": "optical response and colour of a metal", "method": {"name": "r²SCAN", "program": "dft", "known_error": "In our tests on 21 metals, its reflectance near 633 nm missed the measured one by 4 percentage points in the median, but by 19 to 28 in copper, TiN and AuAl₂, and in an earlier test by 38 in VN."}, "notes": ["The spectrum is that of independent particles, without local fields or spin–orbit coupling. The free electrons' damping isn't calculated, but taken as 0.1 eV. The transitions between bands are smeared by 0.1 eV, and their lifetimes, which would smooth peaks and dips, are left out.", "A reflectance is a flat surface's at normal incidence, and the colour is that of its mirror reflection in daylight. They and ε are means over polarisations. The film is free-standing and has that mean ε, and the sunlight is AM1.5G. The sphere is far smaller than the wavelength, and a value for a range is a mean over photon energy. The dip is the lowest clear local minimum from 390 to 750 nm, and its place is only rough.", "r²SCAN puts the filled d bands of Ag too high, so any transitions from them begin too low, in a true metal by some tenths of an eV.", "The lowest plasmon is taken as the first energy at which ε₁ rises through zero with an ε₂ under 2, or under 5 if that zero is sharp. The strongest peak of energy loss can lie far higher. Over 8 eV ε₁ often grazes zero, so the plasmon can be many eV wide, and another zero could have counted. Its energy hasn't been tested against measurement."], "structure": {"cell": {"a": 4.488, "b": 4.546, "c": 11.443}, "sites": [["Sr", "2a", 0, 0, 0], ["Ag", "2b", 0, 0.5, 0.2356], ["Ga", "2a", 0, 0, 0.615], ["Ga", "2b", 0, 0.5, 0.7321], ["Sn", "2a", 0, 0, 0.3788]], "relaxed_in": "r²SCAN", "starting_structure": "a calculated one from the Alexandria database"}, "values": {"unscreened_plasma_energy_of_free_electrons_eV": 4.35, "least_unscreened_plasma_energy_over_polarisations_eV": 3.46, "polarisation_of_plasmon_and_onset": "along a", "lowest_plasmon_eV": 12.35, "interband_onset_eV": null, "reflectance_percent": {"450 nm": 56, "550 nm": 60, "633 nm": 56, "650 nm": 55}, "permittivity_at_633_nm": {"ε1": 5.3, "ε2": 25}, "dip_in_reflectance": {"wavelength_nm": 430, "reflectance_percent": 55}, "interband_ε2": {"0.5 eV": 46, "0.75 eV": 28, "1 eV": 24, "1.25 eV": 22, "1.5 eV": 23, "2 eV": 26, "3 eV": 16, "5 eV": 5.1}, "colour_CIELAB": {"L*": 82, "a*": -3, "b*": 3, "C*": 4}, "sunlight_absorbed_by_an_opaque_piece_percent": 42, "daylight_through_a_10_nm_film_percent": 17, "width_of_hyperbolic_range_eV": 0.0, "absorption_of_a_small_sphere_in_water_um2_per_um3": {"400 to 700 nm": 13, "700 to 1350 nm": 6.0}, "mean_interband_ε2_from_800_to_2500_nm": 27}, "ground_state": {"method": "r²SCAN", "program": "dft", "energy_above_hull_meV_per_atom": 29, "magnetic_order": "none"}, "notes_on_the_results": {"notes": ["The free electrons' plasma energy is 4.35 eV (4.8 along a, 4.6 along b and 3.5 along c). The plasmon is given for light polarised along a, where the crystal conducts best. That polarisation's ε₁ first rises through zero at 1.32 eV, but with an ε₂ of 13 that is too damped to count as a plasmon. The lowest zero that is sharp, or has little loss, is the plasmon at 12.35 eV.", "Up to 8 eV, the mean ε₂ of the transitions between bands has local peaks of 47 at 0.5 eV and 28 at 2.1 eV. For light polarised along a, the ε₂ of the transitions between bands is already over 1 at 0.3 eV, the lowest energy that is looked at, so no onset is given. A clear window, in which it stays under 1 just above the plasmon, is looked for only where the plasmon lies under 5 eV.", "At 633 nm, by axis, ε is 17 + 20i along a, 4.6 + 29i along b and −5.4 + 26i along c. Depending on the polarisation, it reflects 49% along a, 57% along b and 62% along c, a contrast of 13 points.", "The absorption of a small sphere of it in water has no strong, clear peak between 0.5 and 5 eV, but rises to 104 μm² per μm³ by 5 eV. The sphere's plasmon needs ε₁ near −3.5 and a small ε₂.", "From 0.43 eV to 1.32 eV, ε₁ is negative for one polarisation and positive for another, and that is the widest of several such stretches. But to count as hyperbolic it has to be larger in size than ε₂ in both, and no such range is 0.05 eV wide. Within that stretch it comes nearest at 0.92 eV, where ε is −18 + 20i along a, −14 + 23i along b and 20 + 32i along c."]}, "run_times": {"this_property": ["r²SCAN single point with independent-particle optics (5 atoms, 480 k-points, 240-point k-mesh for the optics, 74 bands, k·p interpolation between the k-points): 72 s on 4 vCPUs (AMD EPYC)."]}}